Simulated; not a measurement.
{"formula": "Ba2Fe4CP3", "space_group": "Amm2", "property": "orbital make-up of the electronic states", "method": {"name": "r²SCAN, with Löwdin's projections of the states", "program": "our DFT code", "known_error": "In our tests on 61 crystals, our DFT code and VASP agreed within 0.05 eV on a centre and 1 point on a share nine times in ten, but another choice of orbitals often changes a share by 10 to 60% of itself, and typically moves a centre by 0.1 eV, or by 0.3 for an early metal's d and 0.7 for a metal's p."}, "notes": ["Our DFT code projects the states on free atoms' orbitals, made orthogonal by Löwdin's method, and our own script averages over energy, so counts and shares are approximate.", "A shell's centre is the mean energy of the middle 80% of its filled states, over all its element's atoms, and its marks are the means around their 10% and 90% points. Its count includes its share of the bonds, so a formally empty shell has one too.", "Energies are from the Fermi level, and states are counted down to −12 eV, or −17 for Ba 5p, C 2p and P 3p. A shell may have gaps between its marks, so its centre is a mean and needn't be a level. Weight in a distant band can pull a mark far out, and the centre too.", "Densities of states are of both spins, and are converged to about 5%, except beside narrow peaks and in dips. Those at the Fermi level are averaged over about 0.1 eV, so beside a steep edge they take in its tail.", "The rest of the states lies in shells that aren't named, such as most elements' outer s, or in no orbital, as between the atoms. Most metals' empty p shells aren't projected on, so their neighbours' counts and shares take in part of that weight.", "The empty d shell of Ba is projected on for the shares, and not for the counts.", "The d shell of Ba is wide enough to take in part of the neighbours' states, so its weight at the Fermi level can be too high.", "These states are calculated without spin–orbit coupling, which would split Ba 5p.", "The remaining notes are on the crystal's structure and ground state.", "r²SCAN puts the magnetic metals Cr, Fe and Co too low in energy beside many of their compounds, so one that has been made can seem unstable, most of all where that element is among its competing phases.", "r²SCAN can give a metal moments that are too large, or that the real one lacks, and can choose the wrong order."], "structure": {"cell": {"a": 5.304, "b": 5.394, "c": 12.479}, "sites": [["Ba", "2a", 0, 0, 0], ["Ba", "2b", 0.5, 0, 0.5024], ["Fe", "8f", 0.2388, 0.2412, 0.7419], ["C", "2a", 0, 0, 0.683], ["P", "2a", 0, 0, 0.3474], ["P", "2b", 0.5, 0, 0.1492], ["P", "2b", 0.5, 0, 0.8397]], "relaxed_in": "r²SCAN", "starting_structure": "a calculated one, made by putting other elements into a structure from the Materials Project or the Crystallography Open Database and relaxing it with the learned potential PET-OMat"}, "values": {"filled_shells": {"Ba 5p": {"electrons_per_atom": 6.0, "centre_eV": -14.09, "lower_mark_eV": -14.7, "upper_mark_eV": -12.9}, "Fe 3d": {"electrons_per_atom": 6.8, "centre_eV": -2.85, "lower_mark_eV": -5.1, "upper_mark_eV": -0.8}, "C 2p": {"electrons_per_atom": 3.6, "centre_eV": -3.87, "lower_mark_eV": -5.7, "upper_mark_eV": -1.3}, "P 3p": {"electrons_per_atom": 4.2, "centre_eV": -3.99, "lower_mark_eV": -5.8, "upper_mark_eV": -1.5}}, "states_at_the_fermi_level_per_eV_per_atom": 0.33, "mean_states_per_eV_per_atom_in_ranges_from_the_fermi_level": {"−1.5 to 0 eV": 0.63, "−0.3 to 0 eV": 0.32, "0 to 0.3 eV": 0.38, "0 to 1.5 eV": 0.76}, "shares_at_the_fermi_level_percent": {"Fe 3d": 66, "Ba 5d": 11, "P 3p": 11, "C 2p": 4, "the rest": 9}, "states_at_the_fermi_level_per_eV_per_atom_of_its_element": {"Ba 5d": 0.18, "Fe 3d": 0.55, "C 2p": 0.13, "P 3p": 0.12}}, "ground_state": {"method": "r²SCAN", "program": "our DFT code", "energy_above_hull_meV_per_atom": 104, "magnetic_order": "antiferromagnetic"}, "notes_on_the_results": {"notes": ["Within 1.5 eV of the Fermi level the density of states, per eV and atom and averaged over about 0.1 eV, is highest (1.03) at −1.30 eV. Within 1.5 eV of the Fermi level it is lowest (0.32) at −0.30 eV."]}, "run_times": {"this_property": ["Our DFT code, r²SCAN single point with density of states, 2 runs (20 atoms, 196 k-points, 1,183-point k-mesh for the density of states, spin-polarised): 3.1 to 3.3 min each on 16 vCPUs (AMD EPYC).", "Of these, the runs added for the analysis of the shells (methods run: r²SCAN) used 50 vCPU-minutes.", "Of these, the runs added for the analysis of the Fermi level (methods run: r²SCAN) used 53 vCPU-minutes.", "A calculation may also rest on runs that weren't added for it."]}}